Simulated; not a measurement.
{"material": "Al0.67Sc0.33N with La on 8.33% of the cation sites, as a (0001) film at +3% biaxial strain", "wanted": "its permittivity, stiffness and piezoelectric constants", "series": ["Wurtzites with 4 La on cation sites, in a cell of 48 formula units, as a film at +3% strain: the host changes", "Al0.67Sc0.33N with 4 X on cation sites, in a cell of 48 formula units, as a film at +3% strain: the element X changes", "Al0.67Sc0.33N with 4 La on cation sites, in a cell of 48 formula units, as a film: the strain changes", "Al0.67Sc0.33N with n La on cation sites, in a cell of 48 formula units, as a film at +3% strain: the number n changes"], "method": "Plane-wave PAW DFT in our DFT code, at 0 K, in a neutral periodic cell of 48 formula units, Al28Sc16La4N48, with a smooth cutoff centred at 570 eV (510 in HSE06). Structures were searched with the learned potential PET-MAD, and relaxed on the forces of r²SCAN+rVV10. The cations are in one fixed quasi-random arrangement. The film is a bulk cell with no surfaces, whose plane is held at this strain from the same composition's stress-free wurtzite phase (positive is tensile). Its height is free. Values in r²SCAN, PBEsol and LDA are each relaxed again in that functional, on its own lattice. Gaps are between the last filled and the first empty level on four k-points that include Γ, after a search for lower electronic states, and HSE06's are on the r²SCAN+rVV10 structures. Optical permittivities and Born charges are by perturbation theory, on k-points that our DFT code refines. The ions' harmonic response, the stiffness and the Berry phases are by finite differences on the k-point (¼, ¼, ¼).", "definitions": "Permittivities are relative and at fixed strain, stiffnesses are at fixed field, and piezoelectric constants are the proper ones. All are those of one domain, with no part from moving walls, hopping defects or a change of phase. Axis 3 is c, from a cation to the anion that it bonds along c, and the tensors are averaged about it. d33f = e33/C33 and e31f = e31 − e33·C13/C33 are a clamped film's, kt² = e33²/(e33² + ε₀·ε33·C33), and the sound speed is the longitudinal one at open circuit. Stiffnesses are the slopes of the stress in the strained state, and C13 is that of σ3. The effective polar frequency is that at which one vibration with all the Born charges' strength would give the ions' part of the permittivity. The shifts are means along axis 3, for a field or a strain along it, and linearity is tested only there. Coordinations are Hoppe's effective ones.", "known_errors": ["Mean errors of r²SCAN+rVV10 against measurements at room temperature, with marks that were set beforehand: undoped wurtzites' stiffness, 5% on 15 values (mark 10%); undoped wurtzites' piezoelectric constants, 17% on 6 values (mark 20%); undoped wurtzites' static permittivity, 8% on 5 values (mark 15%); AlScN's stiffness, 5% on 14 values (mark 10%) and 8% on 6 changes with doping (mark 50%); AlScN's piezoelectric constants e, 10% on 11 values (mark 20%) and 22% on 2 changes with doping (mark 50%); AlScN's piezoelectric constants d, 13% on 7 values (mark 30%); d33 in wurtzite alloys other than AlScN, 57% on 4 values (mark 30%), which misses; their gain in d33, 37% on 6 changes with doping (mark 50%); AlN alloys' coupling, 36% on 7 values (mark 30%) and 65% on 2 changes with doping (mark 50%), which misses; AlN alloys' sound speed, 6% on 5 values (mark 7%) and 20% on 3 changes with doping (mark 50%); AlN alloys' static permittivity, 19% on 8 values (mark 20%); wurtzites' optical permittivity, 12% on 11 values (mark 10%) and 37% on 5 changes with doping (mark 50%), which misses.", "For AlN and its alloys alone, the sizes were off by these amounts: static permittivity −35 to +15% (9 values); constants e −13 to +24% (14 values); constants d −22 to +28% (9 values); coupling −4 to +94% (7 values); stiffness −16 to +14% (19 values); optical permittivity −6 to −3% (3 values).", "Most alloys' measured values are films' or resonators', and laboratories differ by up to about half, so that error may not all be the method's. Strained films, GaN's piezoelectric constants and hosts other than AlN, GaN and ZnO weren't checked against measurements.", "Against denser k-meshes, in three alloys, the semilocal permittivities, stiffnesses and e33 moved by 0.2% at most, and the shears' e by under 2%.", "In 8 polar cells VASP, along our DFT code's patterns of shifts, differed on average by 12.6% in the ions' part of ε33, 1.2% in e33 and 0.3% in C33.", "In 12 nitride alloys, the standard deviation between two or three quasi-random arrangements was 0 to 8% in e33, 1 to 12% in d33f and 0 to 5% in ε33."], "phases": {"wurtzite": {"static_permittivity_33": {"r²SCAN+rVV10": 17.97, "r²SCAN": 18.04, "PBEsol": 19.4, "LDA": 18.92}, "static_permittivity_11": {"r²SCAN+rVV10": 11.69, "r²SCAN": 11.77, "PBEsol": 12.29, "LDA": 12.08}, "optical_permittivity_33": {"r²SCAN+rVV10": 5.69, "r²SCAN": 5.66, "PBEsol": 6.31, "LDA": 6.27}, "optical_permittivity_11": {"r²SCAN+rVV10": 5.5, "r²SCAN": 5.47, "PBEsol": 6.02, "LDA": 6.0}, "e33_C_per_m2": {"r²SCAN+rVV10": 3.27, "r²SCAN": 3.24, "PBEsol": 3.41, "LDA": 3.45}, "e31_C_per_m2": {"r²SCAN+rVV10": -0.66, "r²SCAN": -0.62, "PBEsol": -0.72, "LDA": -0.76}, "e15_C_per_m2": {"r²SCAN+rVV10": -0.24, "r²SCAN": -0.22, "PBEsol": -0.24, "LDA": -0.27}, "d33f_pm_per_V": {"r²SCAN+rVV10": 20.18, "r²SCAN": 20.19, "PBEsol": 23.17, "LDA": 22.03}, "e31f_C_per_m2": {"r²SCAN+rVV10": -3.15, "r²SCAN": -3.04, "PBEsol": -3.57, "LDA": -3.65}, "thickness_coupling_kt2_percent": {"r²SCAN+rVV10": 29.3, "r²SCAN": 29.1, "PBEsol": 31.5, "LDA": 31.2}, "C33_GPa": {"r²SCAN+rVV10": 162, "r²SCAN": 161, "PBEsol": 147, "LDA": 156}, "C11_GPa": {"r²SCAN+rVV10": 232, "r²SCAN": 231, "PBEsol": 224, "LDA": 235}, "C12_GPa": {"r²SCAN+rVV10": 122, "r²SCAN": 117, "PBEsol": 123, "LDA": 132}, "C13_GPa": {"r²SCAN+rVV10": 123, "r²SCAN": 120, "PBEsol": 123, "LDA": 131}, "C44_GPa": {"r²SCAN+rVV10": 98, "r²SCAN": 98, "PBEsol": 94, "LDA": 97}, "sound_speed_along_c_km_per_s": {"r²SCAN+rVV10": 7.83, "r²SCAN": 7.81, "PBEsol": 7.55, "LDA": 7.67}, "gap_eV": {"r²SCAN+rVV10": 2.75, "r²SCAN": 2.8, "PBEsol": 2.32, "LDA": 2.26, "HSE06": 3.58}, "lattice_constants_A": {"r²SCAN+rVV10": [3.429, 4.906], "r²SCAN": [3.434, 4.925], "PBEsol": [3.433, 4.862], "LDA": [3.407, 4.81]}, "what_explains_them_in_r²SCAN+rVV10": {"c_over_a": 1.431, "mean_u": 0.4145, "least_and_most_buckling_of_a_column_A": [0.1, 0.58], "volume_per_cation_site_A3": 24.98, "density_g_per_cm3": 3.743, "by_element": {"Al": {"coordination": 4.0, "bond_A": 1.94, "bader_charge_e": 2.48, "born_charge_11_33_e": [2.69, 2.81], "shift_against_N_pm_per_MV_per_cm": 0.44, "shift_against_N_pm_per_percent_of_strain": 1.62}, "Sc": {"coordination": 4.2, "bond_A": 2.123, "bader_charge_e": 1.89, "born_charge_11_33_e": [3.01, 3.43], "shift_against_N_pm_per_MV_per_cm": 0.66, "shift_against_N_pm_per_percent_of_strain": 2.27}, "La": {"coordination": 4.3, "bond_A": 2.373, "bader_charge_e": 1.8, "born_charge_11_33_e": [3.79, 3.78], "shift_against_N_pm_per_MV_per_cm": 0.5, "shift_against_N_pm_per_percent_of_strain": 1.2}, "N": {"coordination": 3.7, "bond_A": 1.998, "bader_charge_e": -2.23, "born_charge_11_33_e": [-2.89, -3.1]}}, "mean_stress_in_the_plane_GPa": 6.5, "effective_polar_frequency_11_33_per_cm": [516, 393], "ions'_part_of_the_permittivity_33": {"linear": 12.28, "between fields of ±1 MV/cm": 12.26}, "with_the_ions_clamped": {"e33_C_per_m2": -0.35, "C33_GPa": 322}, "ions'_part_of_e33_C_per_m2": {"linear": 3.63, "between strains of ±0.5%": 3.63}}}}, "changes": {"from": "Al0.67Sc0.33N with La on 8.33% of the cation sites, as a (0001) film at 0% biaxial strain", "the wurtzite phase's static permittivity along c": {"r²SCAN+rVV10": 2.86, "r²SCAN": 2.9, "PBEsol": 3.19, "LDA": 2.91, "methods_agree_on_the_sign": "yes"}, "the wurtzite phase's e33, in C/m²": {"r²SCAN+rVV10": 0.87, "r²SCAN": 0.92, "PBEsol": 0.86, "LDA": 0.79, "methods_agree_on_the_sign": "yes"}, "the wurtzite phase's d33 with its plane clamped, in pm/V": {"r²SCAN+rVV10": 8.96, "r²SCAN": 9.27, "PBEsol": 10.01, "LDA": 8.92, "methods_agree_on_the_sign": "yes"}, "the wurtzite phase's thickness coupling kt², in %": {"r²SCAN+rVV10": 12.6, "r²SCAN": 13.2, "PBEsol": 12.6, "LDA": 11.5, "methods_agree_on_the_sign": "yes"}, "the wurtzite phase's C33, in GPa": {"r²SCAN+rVV10": -51, "r²SCAN": -52, "PBEsol": -46, "LDA": -47, "methods_agree_on_the_sign": "yes"}}, "r²SCAN+rVV10_structure_of_the_wurtzite_phase": {"cell_A": [[10.288, 0.0, 0.0], [0.0, 11.879, 0.0], [0.0, 0.0, 9.812]], "fractional_positions": {"Al": "0.9985 0.0075 0.0044; 0.1637 0.2361 0.0181; 0.9975 0.1512 0.2557; 0.9943 0.9998 0.5029; 0.1530 0.2396 0.4971; 0.9961 0.1469 0.7526; 0.1616 0.9283 0.2534; 0.9966 0.4984 0.5149; 0.9957 0.6737 0.7494; 0.1598 0.9236 0.7539; 0.3377 0.1677 0.2662; 0.5082 0.4042 0.2768; 0.5120 0.2411 0.5064; 0.3354 0.4928 0.0280; 0.4999 0.7638 0.0019; 0.5094 0.9260 0.2568; 0.5104 0.7612 0.5046; 0.4996 0.9166 0.7487; 0.8382 0.2347 0.0161; 0.6651 0.1600 0.2575; 0.6703 0.9975 0.5070; 0.8346 0.2274 0.4981; 0.6733 0.1532 0.7489; 0.8261 0.9289 0.2559; 0.6728 0.5073 0.4889; 0.8305 0.7576 0.5227; 0.6642 0.6851 0.7441; 0.8369 0.9267 0.7482", "Sc": "0.1666 0.3995 0.2433; 0.0020 0.4934 0.0051; 0.1688 0.7594 0.9770; 0.1651 0.7580 0.5146; 0.3261 0.0029 0.0048; 0.4933 0.2497 0.9854; 0.3344 0.9946 0.4798; 0.3303 0.1541 0.7277; 0.5015 0.4203 0.7122; 0.3428 0.6829 0.2330; 0.3352 0.5065 0.4699; 0.3490 0.6732 0.7476; 0.6665 0.0033 0.9898; 0.8328 0.4002 0.2520; 0.8293 0.7702 0.9757; 0.6633 0.6831 0.2570", "La": "0.1838 0.4040 0.7545; 0.9949 0.6829 0.2497; 0.8250 0.3966 0.7423; 0.6482 0.5084 0.9996", "N": "0.9955 0.9973 0.1996; 0.1654 0.2207 0.2117; 0.9957 0.1565 0.4453; 0.1513 0.4064 0.4681; 0.9998 0.9927 0.6951; 0.1462 0.2172 0.6852; 0.0014 0.1667 0.9522; 0.1788 0.4031 0.0089; 0.9986 0.4895 0.2143; 0.1839 0.7806 0.1910; 0.9871 0.6656 0.4947; 0.1471 0.9236 0.4453; 0.0021 0.5174 0.7152; 0.1607 0.7602 0.7306; 0.9956 0.6684 0.9562; 0.1513 0.9345 0.9455; 0.3383 0.0067 0.2299; 0.5024 0.2481 0.2127; 0.3368 0.1778 0.4633; 0.5161 0.4042 0.4718; 0.3311 0.9807 0.6981; 0.5193 0.2356 0.7008; 0.3168 0.1696 0.9449; 0.4622 0.4137 0.9303; 0.3535 0.4911 0.2277; 0.5044 0.7761 0.1941; 0.3471 0.6890 0.4546; 0.5203 0.9157 0.4491; 0.3445 0.5169 0.6739; 0.5139 0.7659 0.6945; 0.3492 0.6559 0.9759; 0.4901 0.9141 0.9418; 0.6644 0.0063 0.2056; 0.8332 0.2219 0.2096; 0.6670 0.1578 0.4512; 0.8356 0.4082 0.4771; 0.6645 0.9949 0.7053; 0.8360 0.2040 0.6866; 0.6795 0.1740 0.9426; 0.8394 0.3931 0.9948; 0.6582 0.4982 0.2488; 0.8115 0.7819 0.1888; 0.6739 0.6784 0.4674; 0.8328 0.9188 0.4556; 0.6574 0.5292 0.6975; 0.8326 0.7633 0.7177; 0.6517 0.6961 0.9390; 0.8460 0.9409 0.9384"}}, "run_times": ["one phase's search with PET-MAD, and its r²SCAN+rVV10 relaxations in our DFT code, 2 runs (96 atoms): 187 to 285 s each on 8 vCPUs (AMD EPYC).", "one phase's r²SCAN+rVV10 relaxations in our DFT code as a clamped film, with starts and steps from PET-MAD (96 atoms): 458 s on 8 vCPUs (Intel Xeon).", "r²SCAN+rVV10 relaxations and responses to fields and strains, for 1 phase, in our DFT code (96 atoms): 991 s on 16 vCPUs (AMD EPYC).", "the phases relaxed again in r²SCAN, in our DFT code, with steps from PET-MAD (96 atoms): 72 s on 8 vCPUs (AMD EPYC).", "r²SCAN relaxations and responses to fields and strains, for 1 phase, in our DFT code (96 atoms): 1,394 s on 16 vCPUs (Intel Xeon).", "the phases relaxed again in PBEsol, in our DFT code, with steps from PET-MAD (96 atoms): 130 s on 8 vCPUs (Intel Xeon).", "PBEsol relaxations and responses to fields and strains, for 1 phase, in our DFT code (96 atoms): 3,219 s on 16 vCPUs (Intel Xeon).", "the phases relaxed again in LDA, in our DFT code, with steps from PET-MAD (96 atoms): 121 s on 8 vCPUs (Intel Xeon).", "LDA relaxations and responses to fields and strains, for 1 phase, in our DFT code (96 atoms): 2,823 s on 16 vCPUs (Intel Xeon).", "HSE06 single points in our DFT code, with a search for lower electronic states (96 atoms): 449 s on 16 vCPUs (AMD EPYC)."]}